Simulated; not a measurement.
{"formula": "NiPtS4", "space_group": "C2/m", "property": "orbital make-up of the electronic states", "method": {"name": "r²SCAN+rVV10, with Löwdin's projections of the states", "program": "our DFT code", "known_error": "In our tests on 61 crystals, our DFT code and VASP agreed within 0.05 eV on a centre and 1 point on a share nine times in ten, but another choice of orbitals often changes a share by 10 to 60% of itself, and typically moves a centre by 0.1 eV, or by 0.3 for an early metal's d and 0.7 for a metal's p."}, "notes": ["Our DFT code projects the states on free atoms' orbitals, made orthogonal by Löwdin's method, and our own script averages over energy, so counts and shares are approximate.", "A shell's centre is the mean energy of the middle 80% of its filled states, over all its element's atoms, and its marks are the means around their 10% and 90% points. Its count includes its share of the bonds, so a formally empty shell has one too.", "Energies are from the Fermi level, and states are counted down to −12 eV, or −17 for S 3p. A shell may have gaps between its marks, so its centre is a mean and needn't be a level. Weight in a distant band can pull a mark far out, and the centre too.", "Densities of states are of both spins, and are converged to about 5%, except beside narrow peaks and in dips. Those at the Fermi level are averaged over about 0.1 eV, so beside a steep edge they take in its tail.", "The rest of the states lies in shells that aren't named, such as most elements' outer s, or in no orbital, as between the atoms. Most metals' empty p shells aren't projected on, so their neighbours' counts and shares take in part of that weight.", "These states are calculated without spin–orbit coupling, which would split Pt 5d."], "values": {"filled_shells": {"Ni 3d": {"electrons_per_atom": 8.5, "centre_eV": -3.24, "lower_mark_eV": -5.1, "upper_mark_eV": -1.9}, "Pt 5d": {"electrons_per_atom": 8.2, "centre_eV": -4.68, "lower_mark_eV": -6.8, "upper_mark_eV": -2.1}, "S 3p": {"electrons_per_atom": 4.4, "centre_eV": -3.97, "lower_mark_eV": -6.8, "upper_mark_eV": -1.2}}, "states_at_the_fermi_level_per_eV_per_atom": 0.24, "mean_states_per_eV_per_atom_in_ranges_from_the_fermi_level": {"−1.5 to 0 eV": 0.35, "−0.3 to 0 eV": 0.15, "0 to 0.3 eV": 0.37, "0 to 1.5 eV": 0.54}, "shares_at_the_fermi_level_percent": {"S 3p": 64, "Ni 3d": 28, "Pt 5d": 3, "the rest": 5}, "states_at_the_fermi_level_per_eV_per_atom_of_its_element": {"Ni 3d": 0.4, "Pt 5d": 0.046, "S 3p": 0.23}}, "structure": {"cell": {"a": 11.635, "b": 3.466, "c": 5.966, "beta": 120.49}, "sites": [["Ni", "2a", 0, 0, 0], ["Pt", "2d", 0, 0.5, 0.5], ["S", "4i", 0.1206, 0, 0.4403], ["S", "4i", 0.3821, 0, 0.0372]], "relaxed_in": "r²SCAN+rVV10", "starting_structure": "a calculated one from the Alexandria database"}, "ground_state": {"method": "r²SCAN+rVV10", "program": "our DFT code", "energy_above_hull_meV_per_atom": 78, "magnetic_order": "none"}, "notes_on_the_results": {"notes": ["Within 1.5 eV of the Fermi level the density of states, per eV and atom and averaged over about 0.1 eV, is highest (0.80) at +0.90 eV. It stays above half of that from +0.18 to +1.33 eV. Within 1.5 eV of the Fermi level it is lowest (0.13) at −0.20 eV."]}, "run_times": {"this_property": ["Our DFT code, r²SCAN+rVV10 single point with density of states (6 atoms, 847 k-points, 5,200-point k-mesh for the density of states): 28 s on 16 vCPUs (AMD EPYC)."]}}